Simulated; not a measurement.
{"property": "XPS core-level shifts at a defect", "host": "rutile TiO₂", "formula": "TiO2", "space_group": "P4_2/mnm", "defect": "Ga on a site of Ti next to Mg on a site of Ti", "symbol": "Ga_Ti–Mg_Ti(-3)", "charge": -3, "series": ["Core-level shifts of Ga in rutile TiO₂", "Core-level shifts of Mg in rutile TiO₂", "Core-level shifts of the host's atoms around a guest on a site of Ti next to Mg on a site of Ti in rutile TiO₂"], "method": "Every value is calculated by DFT, and not measured, in the plane-wave PAW program VASP 6.6.1. The cell has 144 sites, on a lattice from r²SCAN in our DFT code, with one mean-value k-point, a cutoff of 410 eV, a finer grid for the density than usual and the PAW files Ga_d_GW, Mg_GW, O and Ti_sv. The start is the lowest state of this charge in an earlier search of many sites, shapes and spins, in r²SCAN and HSE06. Its relaxation is in the meta-GGA r²SCAN, as a closed shell. That state's bonds, charges and core levels are used to choose at most three atoms, within 5.5 Å of the defect. On that structure, r²SCAN, the screened hybrid HSE06 and the GGA PBEsol give each one's binding energy as the difference of two total energies (ΔSCF), without and with a whole core hole. Its electron leaves the cell, the valence electrons relax, and the atoms and the other core electrons are held. The hole has no spin, and there is no spin–orbit coupling. Such an energy holds a constant of the PAW file, so only its shift is given, from a reference in the same supercell. Our own code aligns each cell with the perfect one by its far atoms' core levels, and takes out the potential of a charged defect's images, as Kumagai and Oba's point charges (Phys. Rev. B 89, 195205) in the crystal's calculated static permittivity. Bader charges are from critic2, with the smooth valence density summed in the whole density's basins, so they can differ from all-electron ones. The warm-ups start from neutral atoms' density, which in a charged cell draws a harmless warning from VASP's mixer (BRMIX).", "definitions": "A positive shift is to a higher binding energy. It's that between two peaks of one sample, with one Fermi level, in the limit of few defects. A defect that moves the Fermi level also moves all the peaks together, which isn't counted. A charged defect's own potential is counted, with no screening by free carriers or by a nearby defect of the other sign. The initial-state part is from the Kohn–Sham core level in the ground state, and the screening part is the rest, which is negative where the electrons screen the hole better than at the reference. The final state is the one that an SCF with a closed shell reached, and there are no satellites, widths or intensities. Few atoms lie beside a dilute defect, so a shift doesn't show that its peak could be seen. A small v is a vacancy.", "lab_check": "This method missed its lab check, whose mark was a mean miss of 25%. On 36 shifts of a host's atom with one or two known bonds changed, r²SCAN's mean miss was 0.63 eV, or 56% of the measured shifts' mean size (59% in HSE06 and 52% in PBEsol). Of the 34 that were measured at 0.3 eV or more, it gave 33 the right sign and 1 almost no shift, but it gave the smaller shift of Si–H in silicon the wrong sign. All are lines of O, C, Si, Ge or As, so no metal's line was checked, and none was measured at a lone defect in a bulk crystal. They are of the same bond at a surface, at an interface or in a film, where its strain, screening and charge differ. Our shift was too large in 13 of the 14 where our defect was charged (mostly O–H), and too small in 15 of the 22 where it was neutral. On 6 shifts between two forms of a guest, mostly in heavily doped or implanted samples, r²SCAN's mean miss was 2.55 eV (89%), with every sign right. Most of that miss is from two shifts in SiO₂ between forms of opposite charge, which it made about 2.5 times too large.", "known_error": "In our tests in r²SCAN, a cell about twice as large moved 35 shifts at 16 charged defects by a mean 0.02 eV (1.5% of their mean size) and at most 0.08, and 12 shifts at 6 neutral ones by a mean 0.04 eV (6%) and at most 0.15, at a deep defect in silicon. A cutoff of 600 eV with harder PAW files for the light elements moved 20 shifts by a mean 0.01 eV (0.7%). Like atoms' core levels in the perfect cells differ by up to 0.04 eV, and mostly by under 0.01, so a shift of under 0.1 eV means little. Searching 61 defects again, with three times the random moves, found a lower state at 7 of their 183 stable charges (4%).", "notes": ["In our test on one pair of gas molecules, the frozen core of this PAW file for Mg made the Mg 2p shift 13% larger than all-electron ΔSCF's in PySCF."], "lines": [{"line": "Ga 2p", "atom": "Ga1", "which": "the defect's own Ga", "neighbours_in_r²SCAN": "6 O at 1.93 to 2.00 Å", "Bader_charge_in_r²SCAN_e": 2.02, "against": "the line of Ga_Ti(-1) in the same crystal", "shift_eV": {"r²SCAN": -0.1, "HSE06": -0.11, "PBEsol": -0.07}, "agreement_between_methods": "The three methods don't settle the sign, as at least one is within 0.1 eV of zero. They span 0.04 eV.", "parts_in_r²SCAN_eV": {"initial_state": -0.1, "screening": 0.0}, "alignment_and_images_included_in_r²SCAN_eV": -0.01, "reference_sites_in_r²SCAN": [{"neighbours": "6 O at 1.97 to 1.99 Å", "Bader_charge_e": 2.02}]}, {"line": "Mg 2p", "atom": "Mg2", "which": "the defect's own Mg", "neighbours_in_r²SCAN": "6 O at 2.02 to 2.05 Å", "Bader_charge_in_r²SCAN_e": 1.69, "against": "the line of Mg_Ti(-2) in the same crystal", "shift_eV": {"r²SCAN": -0.1, "HSE06": -0.11, "PBEsol": -0.09}, "agreement_between_methods": "The three methods don't settle the sign, as at least one is within 0.1 eV of zero. They span 0.02 eV.", "parts_in_r²SCAN_eV": {"initial_state": -0.1, "screening": 0.0}, "alignment_and_images_included_in_r²SCAN_eV": -0.01, "reference_sites_in_r²SCAN": [{"neighbours": "6 O at 2.03 to 2.04 Å", "Bader_charge_e": 1.69}]}, {"line": "O 1s", "atom": "O3", "which": "the O whose bonds the defect changes most, or one of several such, which is on or near a site of its own, 1.9 Å from the nearest part of the defect", "neighbours_in_r²SCAN": "1 Ti at 1.79 Å, 1 Ga at 1.93 Å and 1 Mg at 2.02 Å", "Bader_charge_in_r²SCAN_e": -1.21, "against": "the line of O in the perfect crystal", "shift_eV": {"r²SCAN": -0.21, "HSE06": -0.31, "PBEsol": -0.15}, "agreement_between_methods": "The three methods agree on the sign. They span 0.16 eV, or 72% of their mean size.", "parts_in_r²SCAN_eV": {"initial_state": -0.5, "screening": 0.29}, "alignment_and_images_included_in_r²SCAN_eV": -0.03, "reference_sites_in_r²SCAN": [{"neighbours": "3 Ti at 1.95 to 1.98 Å", "Bader_charge_e": -1.17}]}], "structure_in_r²SCAN": {"shape": "One Ga lies on a 6-fold site of Ti, with 6 O at 1.93 to 2.00 Å. One Mg lies on a 6-fold site of Ti, with 6 O at 2.02 to 2.05 Å. Those two atoms are 2.93 Å apart.", "largest_force_eV_per_Å": 0.02, "triplet_above_the_closed_shell_at_this_structure_and_k_point_eV": 2.35, "nearest_and_most_shifted_atoms": {"columns": "atom, x, y and z (Å from the defect's middle), Bader charge (e), and initial-state shift (eV; Ga 2p, Mg 2p, O 1s and Ti 2p) from its own site in the perfect crystal, or for one of the defect's own atoms from its reference", "rows": ["Ga1 0.001 0.001 -1.466 +2.02 -0.10", "Mg2 -0.001 0.000 1.466 +1.69 -0.10", "O3 0.934 -0.935 -0.057 -1.21 -0.50", "O4 -0.934 0.935 -0.058 -1.21 -0.50", "O5 -0.911 0.910 -2.976 -1.20 -0.14", "O6 0.912 -0.912 -2.975 -1.20 -0.14", "O7 1.412 1.412 -1.477 -1.18 +0.00", "O8 -1.411 -1.411 -1.475 -1.18 +0.00", "O9 -1.438 -1.438 1.488 -1.18 -0.16", "O10 1.436 1.437 1.487 -1.18 -0.16", "O11 -0.929 0.931 3.045 -1.19 -0.31", "O12 0.928 -0.930 3.045 -1.19 -0.31", "Ti13 -0.002 0.000 4.374 +2.33 -0.24", "Ti14 0.007 0.001 -4.422 +2.34 -0.04", "Ti15 -2.196 2.200 0.008 +2.31 -0.39", "Ti16 2.195 -2.201 0.008 +2.31 -0.39"]}, "references": {"Ga_Ti(-1)": "One Ga lies on a 6-fold site of Ti, with 6 O at 1.97 to 1.99 Å.", "Mg_Ti(-2)": "One Mg lies on a 6-fold site of Ti, with 6 O at 2.03 to 2.04 Å."}, "primitive_cell_Å": ["0.0000 0.0000 2.9532", "4.5962 0.0000 0.0000", "0.0000 4.5962 0.0000"], "supercell_matrix": [[3, 0, 2], [-3, 2, 0], [-3, 0, 2]], "nearest_image_Å": 12.8}, "run_times": ["r²SCAN relaxation in VASP, with core levels and a triplet's single point, 3 runs (144 atoms): 1,053 to 1,633 s each on 16 vCPUs (AMD EPYC, Intel Xeon).", "r²SCAN relaxation of the perfect cell in VASP, with core levels (144 atoms): 301 s on 16 vCPUs (AMD EPYC).", "r²SCAN single point in VASP, and its Bader charges in critic2, 4 runs (144 atoms): 470 to 515 s each on 16 vCPUs (AMD EPYC, Intel Xeon).", "r²SCAN single points without a core hole and with each, in VASP, from a semilocal warm-up, 4 runs (144 atoms): 491 to 1,093 s each on 16 vCPUs (AMD EPYC, Intel Xeon).", "HSE06 single point without a core hole, in VASP, from a semilocal warm-up, 4 runs (144 atoms): 1,464 to 2,952 s each on 16 vCPUs (AMD EPYC, Intel Xeon).", "HSE06 single point with a core hole, in VASP, from a semilocal warm-up, 6 runs (144 atoms): 1,479 to 2,667 s each on 16 vCPUs (AMD EPYC, Intel Xeon).", "PBEsol single points without a core hole and with each, in VASP, from a semilocal warm-up, 4 runs (144 atoms): 248 to 687 s each on 16 vCPUs (AMD EPYC).", "PBEsol single point without a core hole, in VASP, from a semilocal warm-up (144 atoms): 177 s on 16 vCPUs (Intel Xeon)."]}